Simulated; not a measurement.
{"material": "amorphous SiO₂/largely crystalline HfO₂ with an oxide layer of 50% Sn and 50% Te", "family": "dipole layers between amorphous silica and largely crystalline hafnia", "design": {"dopant": "Sn", "codopant": "Te", "share": 50}, "added_cations_1e14_per_cm2": {"Sn": 3.63, "Te": 3.63}, "method": "Learned potentials made this structure. NEP89 quenched the two films, and PET-MAD relaxed them, and then, with every mass set to 25 u, melted the middle of the stack at 5000 K, held it at 3200 K for 4.5 ps, cooled it to 1400 K in 9 ps and then to 100 K, and relaxed it. r²SCAN at 500 eV (PAW, Γ point, dipole correction) then relaxed it for up to 12 steps, towards 0.12 eV/Å. Atoms tagged 0 stayed where the potentials put them, and those tagged 2 moved as one body. The undoped stacks' and crystalline oxides' values were calculated beforehand in the DFT code, with the same PAW files. A threshold shift is the vacuum step of a blank, which is the same stack with a layer of HfO₂, less this stack's.", "check_against_measurements": "This method missed its check: for six elements, differences between mean shifts were 0.32 V off, where 0.25 was allowed and predicting no change gives 0.44. That supports a large change's direction, and not its size. The other quantities are unchecked. No measured shift was compared for Sn. No measured shift was compared for Te.", "limits": "There is no silicon channel, gate metal or fixed charge, and the layer was put at the interface by hand. The potentials have no explicit long-range electrostatics. PET-MAD's energies favour large dipoles more than r²SCAN's do, so it probably exaggerates differences between layers. The slab's free faces can set its gap. The melt's height is fixed by an assumed volume for each oxide, which the added thickness mostly repeats.", "note": "This is one small glass. Its step scatters from glass to glass by 0.6 to 1.2 V, depending on the layer, so only the mean of many is a prediction. A state's shares are as the DFT code divides it among the atoms, and another division would give other shares.", "zero_of_the_shifts": "The blank only adds HfO₂ to HfO₂, which should shift nothing, yet its vacuum step lies 0.26 ± 0.05 V from that of the stack with no layer, for an unknown cause. So the zero of these shifts is unsure by about that much, and those from the blank were mostly more negative than the measured ones.", "threshold_shift_of_all_cells_V": {"mean": -0.39, "standard_error": 0.078, "cells": 126, "mean_from_the_stack_with_no_layer": -0.134}, "r2SCAN": {"vacuum_step_hafnia_less_silica_eV": -0.518, "slab_gap_eV": 2.579, "highest_filled_state_shares": {"O": 0.95, "Si": 0.0, "Hf": 0.05, "Sn": 0.0, "Te": 0.0}, "lowest_empty_state_shares": {"O": 0.41, "Si": 0.04, "Hf": 0.0, "Sn": 0.0, "Te": 0.55}, "threshold_shift_V": -0.573, "largest_force_left_eV_per_angstrom": 0.038, "dopants": {"Sn": {"effective_coordination_number": 5.26, "oxygen_bond_angstrom": 2.055, "share_of_its_oxygens_on_Si": 0.48, "share_of_its_oxygens_on_Hf": 0.52}, "Te": {"effective_coordination_number": 3.02, "oxygen_bond_angstrom": 1.892, "share_of_its_oxygens_on_Si": 0.27, "share_of_its_oxygens_on_Hf": 0.55}}, "Si_O_Si_bridges": 40, "oxygens_on_one_Si": 16, "O_O_bonds": 0}, "structure_from_the_learned_potentials": {"cell_angstrom": [10.5, 10.5, 30.0], "elements": "O O O Si O O Si Si O O O O O O Si O O Si Si O O O Si O O Si Si Si Si O O O Si Si O O O O O O O O O Si O Si O O O O O O Si Si Si O Si O Si O Si O O Si O Si Si O O O O O O O Hf Hf O O O Hf O O O Hf O Hf Hf O O O O Hf O Hf O O Hf O Hf O Hf O O Hf O Hf O O O O O O Hf O O O O Hf Hf Hf O O O O O Hf O Hf O O O Hf Hf Hf O O Hf O Hf O O O O O O O O Sn Te Sn Sn Te O O Te O O O O O O O O Sn Te O O O", "tags": "010101000100110001111001111100000010100001110011001100111000000011110011212111122111122221111111211112222122122221112211222111121211211221221121111111111111111111111111", "positions_angstrom": [[1.491, 1.993, 8.89], [4.882, 2.71, 12.242], [9.067, 2.102, 5.384], [4.309, 1.352, 11.632], [9.126, 8.83, 7.542], [3.257, 0.631, 12.63], [10.117, 4.784, 8.266], [3.852, 3.66, 6.553], [1.049, 8.034, 7.608], [4.875, 8.465, 10.365], [8.272, 7.332, 5.541], [5.706, 0.946, 8.111], [7.278, 1.769, 10.133], [0.225, 10.189, 8.94], [5.2, 6.271, 7.168], [8.322, 10.027, 5.346], [3.523, 3.583, 8.113], [0.553, 1.008, 9.797], [7.707, 7.717, 17.157], [8.138, 3.722, 11.285], [8.44, 6.281, 11.476], [2.605, 4.09, 5.641], [10.39, 8.672, 8.544], [1.278, 0.415, 11.088], [4.103, 4.592, 13.989], [8.49, 2.154, 11.203], [8.841, 4.147, 14.438], [7.48, 5.01, 11.981], [1.323, 4.971, 6.015], [8.034, 4.657, 5.738], [4.728, 7.453, 6.162], [4.507, 6.543, 8.615], [7.152, 0.854, 8.862], [3.943, 8.838, 6.458], [2.493, 7.565, 10.108], [4.949, 4.838, 6.463], [10.142, 5.062, 9.843], [9.481, 3.463, 7.562], [6.614, 1.457, 5.665], [8.233, 0.871, 7.643], [0.058, 4.29, 5.276], [7.212, 9.783, 9.495], [2.062, 8.765, 12.437], [3.821, 7.859, 9.253], [1.112, 4.947, 7.643], [1.286, 8.006, 5.996], [9.8, 1.894, 10.269], [3.774, 1.603, 10.11], [4.82, 10.1, 6.031], [6.773, 6.34, 7.429], [7.56, 4.742, 13.58], [8.523, 1.22, 12.524], [9.26, 3.594, 5.944], [5.319, 1.043, 6.521], [2.877, 2.807, 9.407], [1.728, 5.211, 15.344], [1.809, 10.389, 12.506], [9.29, 6.03, 7.626], [9.034, 8.709, 5.917], [0.013, 8.662, 5.268], [8.076, 6.075, 6.545], [2.578, 8.879, 5.607], [1.52, 6.485, 5.518], [8.101, 0.973, 6.02], [5.57, 0.259, 11.636], [2.069, 7.332, 11.678], [9.881, 6.419, 10.721], [3.152, 6.327, 12.365], [3.565, 8.89, 8.037], [4.25, 2.17, 6.125], [2.806, 3.961, 10.576], [9.883, 3.354, 13.458], [6.929, 5.496, 24.026], [0.989, 6.468, 18.517], [4.217, 5.734, 24.126], [4.348, 0.405, 20.138], [1.192, 7.77, 15.664], [1.09, 10.311, 20.639], [2.252, 3.556, 18.127], [4.333, 1.831, 24.165], [8.241, 0.382, 24.168], [3.02, 0.455, 18.518], [6.658, 3.988, 20.594], [1.834, 1.914, 17.082], [4.755, 5.777, 19.33], [6.998, 7.424, 23.339], [1.435, 3.69, 22.557], [5.295, 7.446, 24.559], [0.014, 3.614, 24.145], [0.256, 1.42, 18.264], [9.297, 0.11, 15.583], [0.234, 6.138, 16.465], [0.61, 6.63, 11.752], [9.293, 2.733, 17.436], [8.484, 1.392, 21.795], [6.659, 6.982, 20.641], [9.591, 9.204, 23.961], [3.007, 8.242, 18.184], [4.706, 7.384, 20.505], [9.188, 7.682, 16.471], [0.104, 4.904, 19.645], [8.057, 8.182, 24.732], [8.344, 6.307, 22.195], [9.207, 5.233, 23.72], [5.724, 2.08, 22.732], [3.561, 4.084, 19.415], [2.747, 2.24, 23.084], [4.927, 5.521, 22.311], [9.785, 3.102, 19.787], [2.363, 5.146, 23.563], [3.012, 0.123, 24.325], [8.516, 9.137, 22.251], [6.419, 4.002, 22.578], [0.281, 9.172, 18.173], [3.615, 10.164, 21.889], [5.168, 9.06, 19.512], [10.29, 6.893, 24.205], [4.206, 9.06, 23.795], [9.926, 1.028, 20.156], [6.456, 2.406, 19.187], [4.664, 3.781, 24.64], [5.525, 0.141, 24.286], [8.052, 3.421, 23.624], [7.918, 8.011, 18.76], [2.002, 4.348, 20.69], [8.704, 7.764, 20.63], [2.794, 7.461, 21.129], [9.418, 1.926, 23.502], [4.336, 2.432, 20.226], [0.239, 0.476, 24.113], [0.372, 2.346, 15.888], [7.093, 9.959, 18.751], [6.861, 0.241, 22.66], [1.352, 8.294, 19.492], [8.107, 1.31, 18.562], [2.91, 7.474, 24.021], [1.72, 0.344, 22.592], [3.589, 2.353, 15.955], [1.326, 6.951, 22.814], [5.831, 8.895, 22.392], [0.448, 1.927, 21.966], [0.066, 5.172, 22.116], [0.868, 8.92, 22.928], [5.06, 3.461, 18.0], [10.205, 4.488, 17.639], [8.863, 5.855, 19.674], [7.557, 3.752, 18.136], [0.116, 9.315, 16.21], [6.426, 9.212, 11.097], [6.97, 5.495, 19.088], [9.79, 1.504, 14.219], [4.996, 3.561, 16.06], [9.92, 7.772, 9.806], [5.949, 5.376, 11.559], [3.276, 6.093, 14.884], [2.024, 10.387, 16.268], [4.201, 5.296, 16.426], [0.162, 7.432, 20.898], [9.475, 5.405, 15.165], [6.332, 0.627, 20.614], [6.925, 6.296, 17.214], [8.787, 9.839, 19.957], [0.8, 0.274, 13.677], [4.172, 4.55, 11.939], [3.599, 9.7, 17.173], [5.566, 0.802, 18.269], [6.885, 9.089, 16.882], [8.39, 2.94, 15.498]]}, "structure_after_r2SCAN": {"cell_angstrom": [10.5, 10.5, 30.0], "elements": "O O O Si O O Si Si O O O O O O Si O O Si Si O O O Si O O Si Si Si Si O O O Si Si O O O O O O O O O Si O Si O O O O O O Si Si Si O Si O Si O Si O O Si O Si Si O O O O O O O Hf Hf O O O Hf O O O Hf O Hf Hf O O O O Hf O Hf O O Hf O Hf O Hf O O Hf O Hf O O O O O O Hf O O O O Hf Hf Hf O O O O O Hf O Hf O O O Hf Hf Hf O O Hf O Hf O O O O O O O O Sn Te Sn Sn Te O O Te O O O O O O O O Sn Te O O O", "tags": "010101000100110001111001111100000010100001110011001100111000000011110011212111122111122221111111211112222122122221112211222111121211211221221121111111111111111111111111", "positions_angstrom": [[1.491, 1.993, 8.89], [4.876, 2.756, 12.212], [9.067, 2.102, 5.384], [4.321, 1.383, 11.621], [9.126, 8.83, 7.542], [3.269, 0.645, 12.609], [10.117, 4.784, 8.266], [3.852, 3.66, 6.553], [1.049, 8.034, 7.608], [4.836, 8.505, 10.353], [8.272, 7.332, 5.541], [5.706, 0.946, 8.111], [7.268, 1.779, 10.122], [0.222, 10.186, 8.968], [5.2, 6.271, 7.168], [8.322, 10.027, 5.346], [3.523, 3.583, 8.113], [0.529, 1.035, 9.787], [7.952, 8.128, 16.837], [8.083, 3.796, 11.157], [8.423, 6.347, 11.371], [2.605, 4.09, 5.641], [10.39, 8.672, 8.544], [1.232, 0.526, 11.122], [4.274, 4.808, 13.881], [8.493, 2.24, 11.145], [8.984, 4.396, 14.22], [7.455, 5.092, 11.859], [1.323, 4.971, 6.015], [8.034, 4.657, 5.738], [4.728, 7.453, 6.162], [4.507, 6.543, 8.615], [7.152, 0.854, 8.862], [3.943, 8.838, 6.458], [2.455, 7.557, 10.052], [4.949, 4.838, 6.463], [10.165, 5.064, 9.839], [9.481, 3.463, 7.562], [6.614, 1.457, 5.665], [8.233, 0.871, 7.643], [0.058, 4.29, 5.276], [7.194, 9.792, 9.507], [2.058, 8.808, 12.343], [3.808, 7.856, 9.245], [1.112, 4.947, 7.643], [1.286, 8.006, 5.996], [9.776, 1.954, 10.183], [3.78, 1.61, 10.097], [4.82, 10.1, 6.031], [6.773, 6.34, 7.429], [7.6, 4.893, 13.456], [8.585, 1.365, 12.493], [9.26, 3.594, 5.944], [5.319, 1.043, 6.521], [2.871, 2.808, 9.402], [1.912, 5.503, 15.129], [1.819, 10.417, 12.48], [9.29, 6.03, 7.626], [9.034, 8.709, 5.917], [0.013, 8.662, 5.268], [8.076, 6.075, 6.545], [2.578, 8.879, 5.607], [1.52, 6.485, 5.518], [8.101, 0.973, 6.02], [5.587, 0.292, 11.631], [2.05, 7.358, 11.628], [9.896, 6.428, 10.699], [3.175, 6.388, 12.281], [3.565, 8.89, 8.037], [4.25, 2.17, 6.125], [2.8, 3.974, 10.554], [9.963, 3.564, 13.201], [7.198, 5.948, 23.722], [1.25, 6.851, 18.191], [4.486, 6.185, 23.822], [4.607, 0.809, 19.845], [1.426, 8.071, 15.318], [1.369, 10.754, 20.336], [2.512, 3.858, 17.824], [4.603, 2.282, 23.862], [8.51, 0.833, 23.864], [3.288, 0.772, 18.216], [6.907, 4.42, 20.297], [2.094, 2.216, 16.805], [4.999, 6.171, 19.04], [7.268, 7.875, 23.036], [1.704, 4.141, 22.253], [5.564, 7.898, 24.255], [0.284, 4.065, 23.842], [0.525, 1.794, 18.001], [9.456, 0.454, 15.548], [0.394, 6.488, 16.164], [0.604, 6.642, 11.75], [9.567, 3.107, 17.224], [8.744, 1.849, 21.493], [6.942, 7.42, 20.27], [9.86, 9.656, 23.658], [3.318, 8.586, 17.855], [4.972, 7.788, 20.192], [9.405, 8.043, 16.09], [0.355, 5.338, 19.374], [8.326, 8.633, 24.429], [8.613, 6.758, 21.891], [9.476, 5.685, 23.416], [5.993, 2.532, 22.429], [3.799, 4.467, 19.091], [3.017, 2.692, 22.78], [5.196, 5.972, 22.008], [10.047, 3.519, 19.48], [2.632, 5.598, 23.259], [3.281, 0.574, 24.022], [8.785, 9.589, 21.947], [6.688, 4.454, 22.274], [0.572, 9.536, 17.819], [3.883, 10.602, 21.594], [5.432, 9.475, 19.191], [10.559, 7.345, 23.902], [4.476, 9.512, 23.492], [10.198, 1.443, 19.897], [6.726, 2.811, 18.925], [4.933, 4.232, 24.337], [5.794, 0.593, 23.982], [8.321, 3.872, 23.32], [8.276, 8.466, 18.4], [2.263, 4.781, 20.375], [8.98, 8.206, 20.316], [3.058, 7.897, 20.805], [9.687, 2.377, 23.199], [4.563, 2.833, 19.934], [0.508, 0.927, 23.809], [0.629, 2.645, 15.59], [7.369, 10.378, 18.428], [7.13, 0.692, 22.356], [1.637, 8.673, 19.144], [8.362, 1.726, 18.296], [3.179, 7.925, 23.718], [1.99, 0.796, 22.288], [3.89, 2.608, 15.723], [1.596, 7.403, 22.51], [6.101, 9.346, 22.089], [0.715, 2.38, 21.664], [0.326, 5.608, 21.797], [1.138, 9.372, 22.625], [5.329, 3.824, 17.73], [10.468, 4.868, 17.356], [9.12, 6.281, 19.356], [7.822, 4.164, 17.859], [0.414, 9.668, 15.851], [6.387, 9.222, 11.098], [7.227, 5.905, 18.79], [9.881, 1.765, 14.113], [5.252, 3.855, 15.813], [9.95, 7.777, 9.796], [5.93, 5.432, 11.42], [3.474, 6.359, 14.724], [2.35, 10.692, 15.95], [4.395, 5.557, 16.231], [0.433, 7.85, 20.561], [9.651, 5.677, 14.86], [6.586, 1.042, 20.311], [7.156, 6.719, 16.934], [9.051, 10.266, 19.664], [0.793, 0.269, 13.666], [4.178, 4.596, 11.872], [3.924, 10.054, 16.88], [5.833, 1.22, 17.964], [7.088, 9.475, 16.568], [8.59, 3.201, 15.307]]}, "run_times": ["melt and quench of 2 cells with the learned potential PET-MAD, 64 runs (168 atoms): 2,907 to 5,144 s each on 4 vCPUs (AMD EPYC).", "r²SCAN relaxation, 128 runs (168 atoms): 144 to 926 s each on 16 vCPUs (AMD EPYC, Intel Xeon).", "HSE06 single point, 4 runs (168 atoms): 432 to 620 s each on 16 vCPUs (AMD EPYC)."]}